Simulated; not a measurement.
{"formula": "NaZn(OH)3·3H2O", "space_group": "P-1", "property": "orbital make-up of the electronic states", "method": {"name": "r²SCAN+rVV10, with Löwdin's projections of the states", "program": "our DFT code", "known_error": "In our tests on 61 crystals, our DFT code and VASP agreed within 0.05 eV on a centre and 1 point on a share nine times in ten, but another choice of orbitals often changes a share by 10 to 60% of itself, and typically moves a centre by 0.1 eV, or by 0.3 for an early metal's d and 0.7 for a metal's p."}, "notes": ["Our DFT code projects the states on free atoms' orbitals, made orthogonal by Löwdin's method, and our own script averages over energy, so counts and shares are approximate.", "A shell's centre is the mean energy of the middle 80% of its filled states, over all its element's atoms, and its marks are the means around their 10% and 90% points. Its count includes its share of the bonds, so a formally empty shell has one too.", "What a shell has below the lowest energy that is counted, as in the 2s bands of N, O and F, is left out, so its count can be short.", "In our tests against measurement (in arXiv:1505.05245 and arXiv:2007.11150), r²SCAN put the d states of Zn and Cd 1.6 to 3.2 eV too high.", "Energies are from the valence-band top, and states are counted down to −12 eV, or −17 for Zn 3d. A shell may have gaps between its marks, so its centre is a mean and needn't be a level. Weight in a distant band can pull a mark far out, and the centre too.", "The shares of the highest filled and the lowest empty state are means over any states that are degenerate with them. Those within 0.3 eV can differ, since a flatter band nearby can outweigh that state.", "The remaining notes are on the crystal's structure and ground state.", "The gap in r²SCAN+rVV10 is typically 20 to 30% too narrow, by our tests."], "caution": "Some of these results are doubtful; see the notes after them.", "values": {"filled_shells": {"Zn 3d": {"electrons_per_atom": 9.9, "centre_eV": -3.61, "lower_mark_eV": -5.0, "upper_mark_eV": -1.3}, "O 2p": {"electrons_per_atom": 5.1, "centre_eV": -2.88, "lower_mark_eV": -6.7, "upper_mark_eV": -0.5}, "H 1s": {"electrons_per_atom": 0.3, "centre_eV": -6.16, "lower_mark_eV": -7.3, "upper_mark_eV": -3.4}}, "shares_within_0.3_eV_of_the_valence_band_top_percent": {"O 2p": 79, "Zn 3d": 19, "the rest": 2}, "shares_within_0.3_eV_of_the_conduction_band_bottom_percent": {"H 1s": 26, "O 2p": 7, "the rest": 67}, "shares_of_the_highest_filled_state_percent": {"O 2p": 80, "Zn 3d": 19, "the rest": 1}, "shares_of_the_lowest_empty_state_percent": {"H 1s": 26, "O 2p": 5, "the rest": 69}}, "structure": {"cell": {"a": 3.275, "b": 7.987, "c": 10.996, "alpha": 94.8, "beta": 97.84, "gamma": 94.31}, "sites": [["Na", "2i", 0.1912, 0.2143, 0.2737], ["Zn", "2i", 0.2321, 0.4131, 0.8268], ["O", "2i", 0.1507, 0.3361, 0.649], ["O", "2i", 0.2455, 0.9774, 0.3772], ["O", "2i", 0.2346, 0.6625, 0.5934], ["O", "2i", 0.2344, 0.4533, 0.1501], ["O", "2i", 0.2222, 0.2295, 0.9336], ["O", "2i", 0.3872, 0.8995, 0.8626], ["H", "2i", 0.0651, 0.8121, 0.071], ["H", "2i", 0.1119, 0.8611, 0.3652], ["H", "2i", 0.0979, 0.6699, 0.5093], ["H", "2i", 0.1961, 0.5423, 0.607], ["H", "2i", 0.1995, 0.3813, 0.0722], ["H", "2i", 0.3409, 0.0181, 0.8821], ["H", "2i", 0.5317, 0.9711, 0.4111], ["H", "2i", 0.42, 0.3134, 0.6285], ["H", "2i", 0.5242, 0.8585, 0.9382]], "relaxed_in": "r²SCAN+rVV10", "starting_structure": "a calculated one from the Materials Project"}, "ground_state": {"method": "r²SCAN+rVV10", "program": "our DFT code", "energy_above_hull_meV_per_atom": 8, "magnetic_order": "none"}, "notes_on_the_results": {"notes": ["The rest of the states lies in shells that aren't named, such as most elements' outer s, or in no orbital, as between the atoms. At the conduction-band bottom it is so large that the named shells are a poor description. Most metals' empty p shells aren't projected on, so their neighbours' counts and shares take in part of that weight."]}, "run_times": {"this_property": ["Our DFT code, r²SCAN+rVV10 single point with density of states (34 atoms, 96 k-points, 595-point k-mesh for the density of states): 50 s on 16 vCPUs (AMD EPYC)."]}}